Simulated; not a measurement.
{"title": "A matched pair for the selective deposition of HfO₂: Hf(NMe₂)₄, with butanal as the inhibitor, on Co(0001) and on HfO₂", "precursor": "Hf(NMe₂)₄ [tetrakis(dimethylamido)hafnium]", "inhibitor": "butanal", "co-reactant": "H₂O [water]", "series": ["Selective deposition: Hf(NMe₂)₄ [tetrakis(dimethylamido)hafnium], after butanal, on two surfaces. The first is each member in turn, and the second is amorphous HfO₂ with 6.7 OH per nm²", "Selective deposition: Hf(NMe₂)₄ [tetrakis(dimethylamido)hafnium], after each inhibitor, on two surfaces. The first is bare Co(0001), and the second is amorphous HfO₂ with 6.7 OH per nm²"], "method": "Plane-wave PAW DFT, on periodic slabs. Learned potentials quenched any glass and proposed the poses and paths, and r²SCAN+rVV10 refined the lowest, so it gives the structures, bond lengths and charges. The other functionals' energies are single points on those structures, with hybrids only where the slab has a gap. A lower pose or path may exist, and only a few sorts of first reaction were searched. On a layer those were up to three sorts at what is left of the surface, and one attack on the inhibitor.", "known_errors": "Such calculations failed our test of whether they predict a measured selectivity. A kinetic rule, which we fixed beforehand, turned their energies into a call of growth on one surface, on the other, or with no selectivity. It was right for 22 of 50 published cases (44%), where always saying “no selectivity” is right for 25. Of the 25 selective cases it got 6 and had 3 backwards, and it called 9 of the other 25 selective. Where all the functionals agreed it was right for 19 of 38. On 24 further cases it got 11, as does that same guess. This tests the slabs, the energies and that rule together, and says nothing of any one energy's accuracy. The simpler comparisons of rates that are given here weren't tested themselves, and neither they nor the methods' agreement should be read as a forecast of whether or where a film grows. Each surface is one small, ideal patch, which is taken to stay as it is. A rate is that of the most reactive site that was found, however scarce, so a face with few such sites can seem as reactive as one with many. Steps, grain boundaries, dirt, later reactions, the precursor's decomposition in the gas and the growth of nuclei are left out, so a ratio of first steps' rates isn't a film's selectivity. This method's transition states missed our check against measurements: r²SCAN+rVV10 put 18 of 19, mostly of small molecules on silicon and metals, lower against the gas than experiments do, and was off by 0.38 eV on average (76% of their mean size, or 3.7 decades in a rate at 250 °C), and rev-vdW-DF2 by 0.30 eV (59%). A second check judged r²SCAN+rVV10's mean errors by pass marks that we fixed beforehand. Its measurements are mostly of small molecules, and its desorptions mostly of weakly bound ones, near 200 K. The 55 free-energy barriers to desorption from metals were 22% off, mostly too high, which passes, but is no better than guessing one value for all (rev-vdW-DF2 was 30% off, mostly too low, and misses). Without Au and Ag r²SCAN+rVV10's error is 32%, which would miss. The 31 on bare oxides and graphite were 18% off, which passes (rev-vdW-DF2 was 29% off, and misses). The 20 prefactors of desorption were 1.5 decades off, mostly too high, which only just passes, but is no better than guessing one value for all. The 16 free-energy barriers to a first reaction on metals were 26% off, mostly too low, which misses (rev-vdW-DF2 was 26% off, mostly too low, and misses). The 14 free-energy barriers to a layer's decomposition on metals were 51% off, mostly too high, which misses, and is no better than guessing one value for all (rev-vdW-DF2 was 50% off, and misses). The worst was four times too high, in a perfect layer that left its fragments no free site, and 3 more layers gave no value. The 10 chances that a precursor reacts at a collision were 4.2 decades off, too high in 8, which misses, and is no better than guessing one value for all (rev-vdW-DF2 was 4.0 decades off, too high in 8, and misses). About half of those references are our estimates from the dose that saturates a face, whereas the calculation is for its best site. The 12 chances that H₂ or CH₄ reacts at a collision with a metal were 1.6 decades off, too high in 12, which passes (rev-vdW-DF2 was 1.0 decades off, too high in 10, and passes). The 43 full layers' densities were 27% off, which misses. On metals the outcome was right for 42 of 43 molecules that react on heating, and 18 of 27 that leave whole, which misses. Another 5 of its slowest cases hadn't ended. No rate was checked for a precursor of Mo, Ru or Hf, on a native oxide, or for any precursor on a layer.", "definitions": "Energies are electronic ones, in eV, with no zero-point term. A binding energy, a top and a reaction energy count from the surface and the molecule apart, and are negative where they lie lower. A reaction's top is its highest saddle, or what stands in for one, and its products may lie higher still. Its barrier is that top above the whole molecule's bound state, as it's given. No barrier was searched between that state and the gas or a path's start, so the desorption barrier is taken as the binding's size. A reaction's values are those of the site where its path was followed, and its product may lie lower at another. A table of the fastest reaction's rates takes each method's own fastest at each temperature. But on a layer each reaction's way in from the gas was followed too, and gives the top where it's the harder step. A layer's loss counts from the intact layer, with any co-reactant apart. It's that of one of the better-held molecules, so a weaker one may go sooner, and the last ones later. A method that has no value for it is given r²SCAN+rVV10's in the fates. Those and the uptakes are a freshly dosed layer's, before any co-reactant. A star marks what is bound to the surface, and ·H a molecule or ligand that has taken up a hydrogen.", "rates": {"about": "Rates are by transition-state theory, from each named method's energies on r²SCAN+rVV10's structures, with a value for each temperature. The spread is the range of the methods' logarithms. rev-vdW-DF2 and optB88-vdW are close kin, so their agreement shows little. Gases are ideal, with their translation, rigid rotation, symmetry number and spin. Calculated vibrations are r²SCAN+rVV10's harmonic ones, of the whole molecule and of the surface's light atoms that it engages. A small imaginary one counts as real, and any under 50 cm⁻¹ is raised to that. Estimated vibrations come from a rule of ours, which turns a gas's rigid motions into soft vibrations and is fitted to calculated ones, so their prefactors are only typical ones. On 919 calculated states, most of them outside that fit, it misses the free energy's thermal part by 12% on average (about 13-fold in a rate at 280 °C), and by far more with bulky ligands, so it's shifted to match a like calculated state where there is one. For a bulky precursor that is bonded or reacting on an insulator's layer, that shift instead comes from fits of ours to how tightly its structure is held, made on about 4,000 calculated states. With each face left out in turn, they miss those states' thermal part by 5% on average (about threefold in a rate at 250 °C). They're less sure in the most crowded states, and at a top that is no saddle. On a conductor's layer the same fits are used, and are less sure, since they were made on insulators. They're corrected there by half of their mean miss on the clean face, for that precursor or else for others. Every site is taken to cover 0.2 nm², to match the calculated one, to ignore its neighbours and to trap each molecule that strikes it while it's empty. Desorption follows from that by detailed balance. “At once” marks a constant over kT/h, about 10¹³ s⁻¹, where this theory fails and no spread is given. A reaction's rate is how fast an unreacted site is converted for good, if that were its only reaction. A product can fall back until its by-product leaves, or until a further step uses it up, which is assumed to take a second. Only the time that a site spends unreacted is counted, so a rate can exceed that step's. A layer's group that leaves as a molecule counts as lost only once it's in the gas. An H atom that splits off an arriving molecule on a metal is assumed not to return. The rate includes the wait for a molecule, so it can't exceed the collisions, and methods that all reach that limit may still differ on the barrier. Tunnelling, other conformers and a weakly bound molecule's free gliding are left out, so the spread isn't the whole error. These are single steps on an ideal face, and not rates of growth.", "celsius": [150, 250, 350], "pressures_Pa": {"precursor": 10, "inhibitor": 100, "co-reactant": 100}}, "surfaces": {"Co(0001)": {"is": "bare Co(0001)", "work_function_eV": {"r²SCAN+rVV10": 5.11}}, "HfO₂": {"is": "amorphous HfO₂ with 6.7 OH per nm²", "note": "This is one patch of 1.2 nm² of one glass, whose sites differ from each other and from other patches'.", "slab's_band_edges_from_the_vacuum_eV": {"r²SCAN+rVV10": {"highest_filled": -5.69, "lowest_empty": -1.4}, "HSE06-D3(BJ)": {"highest_filled": -6.39, "lowest_empty": -1.07}}}}, "precursor_on_the_clean_surfaces": {"HfO₂": {"cell": "1.19 nm², 105 atoms before the gas, 1×1 k-points and 540 eV", "doubts": ["Some of these results are doubtful; see the notes after them."], "whole_molecule": {"held_by": "1 bond between its Hf and the face's O, 1 bond between its N and the face's Hf and 1 hydrogen bond between its N and the face's H", "shortest_distances_Å": {"its Hf to the face's O": 2.13, "its N to the face's Hf": 2.33, "its N to the face's H": 1.88}, "its_most_stretched_bond": "Hf–N, by 11%", "bader_charge_of_the_bound_molecule_e": 0.07, "binding_energy_eV": {"r²SCAN+rVV10": -2.19, "rev-vdW-DF2": -1.83, "optB88-vdW": -2.14, "HSE06-D3(BJ)": -2.18, "ωB97M-V": -2.24, "spread": "0.41 eV (19%)"}, "vibrations": "calculated", "desorption": {"log10_rate_constant_per_second": {"r²SCAN+rVV10": [-2.5, 2.2, 5.5], "rev-vdW-DF2": [1.7, 5.7, 8.3], "optB88-vdW": [-1.9, 2.7, 5.9], "HSE06-D3(BJ)": [-2.4, 5.5], "ωB97M-V": [-3.2, 1.7, 5.0]}}}, "fastest_reaction_by_r²SCAN+rVV10_at_250_C": {"equation": "O–H* + Hf(NMe₂)₄ → O–Hf(NMe₂)₃* + HNMe₂", "doubts": ["Some of these results are doubtful; see the notes after them."], "sort": "exchange of its NMe₂ with the face's O–H", "lengths_at_its_top_Å": {"O–H, parting": 1.1, "H–N, forming": 1.5, "Hf–O, forming": 2.56}, "desorption_barrier_of_the_by_product_eV": {"r²SCAN+rVV10": 1.08, "rev-vdW-DF2": 0.94, "optB88-vdW": 1.08, "HSE06-D3(BJ)": 0.92, "ωB97M-V": 1.17, "spread": "0.25 eV (23%)"}, "vibrations": "calculated and estimated", "notes_on_the_results": {"doubts": ["Another proposed path, which might be lower, came to nothing in DFT."]}}, "other_reactions": [{"equation": "Hf(NMe₂)₄ → HfC₈H₂₄N₄(H)*, with what it took from the face in brackets", "no_result": "DFT followed it, but its top, its product or its rate was unsound, so its values are left out. As calculated it wasn't clearly faster than those that are given, though it might be."}, {"equation": "Hf(NMe₂)₄ → Hf(NMe₂)₃* + NMe₂*", "no_result": "DFT followed it, but its top, its product or its rate was unsound, so its values are left out. As calculated it wasn't clearly faster than those that are given, though it might be."}], "notes_on_the_results": {"doubts": ["The face has rearranged under the bound molecule, in that 1 of its Hf–O bonds parted. The binding includes that, and no barrier to it was searched for."]}}, "Co(0001)": "It isn't given here."}, "inhibitor_on_the_clean_surfaces": {"Co(0001)": {"cell": "0.84 nm², 64 atoms before the gas, 3×3 k-points and 540 eV", "whole_molecule": {"held_by": "1 bond between its C and the face's Co and 3 bonds between its O and the face's Co", "shortest_distances_Å": {"its C to the face's Co": 1.99, "its O to the face's Co": 2.01}, "its_most_stretched_bond": "C–O, by 14%", "bader_charge_of_the_bound_molecule_e": -0.57, "binding_energy_eV": {"r²SCAN+rVV10": -1.34, "rev-vdW-DF2": -1.03, "optB88-vdW": -1.06, "spread": "0.31 eV (23%)"}, "vibrations": "calculated", "desorption": {"log10_prefactor_per_second_at_250_C": 18.0, "log10_rate_constant_per_second": {"r²SCAN+rVV10": [3.0, 5.9, 7.8], "rev-vdW-DF2": [6.7, 8.9, 10.4], "optB88-vdW": [6.4, 8.6, 10.1], "spread": [3.7, 3.0, 2.6]}}}, "fastest_reaction_by_r²SCAN+rVV10_at_250_C": {"equation": "butanal → C₄H₇O* + H*, by C–H scission", "doubts": ["Some of these results are doubtful; see the notes after them."], "sort": "scission of one of its C–H bonds", "lengths_at_its_top_Å": {"C–H, parting": 1.49}, "bader_charge_of_the_gas's_atoms_at_its_end_e": -0.95, "reaction_energy_eV": {"r²SCAN+rVV10": -1.61, "rev-vdW-DF2": -1.39, "optB88-vdW": -1.36, "spread": "0.25 eV (16%)"}, "vibrations": "calculated", "log10_prefactor_per_second_at_250_C": 13.0, "notes_on_the_results": {"doubts": ["By r²SCAN+rVV10 at 250 °C its H could return within a second, so its rate holds only if that H is carried off."]}}}, "HfO₂": {"cell": "1.19 nm², 105 atoms before the gas, 1×1 k-points and 540 eV", "whole_molecule": {"held_by": "1 bond between its O and the face's Hf", "shortest_distances_Å": {"its O to the face's Hf": 2.38}, "bader_charge_of_the_bound_molecule_e": 0.0, "binding_energy_eV": {"r²SCAN+rVV10": -1.22, "rev-vdW-DF2": -1.01, "optB88-vdW": -1.24, "HSE06-D3(BJ)": -1.23, "ωB97M-V": -1.28, "spread": "0.27 eV (22%)"}, "vibrations": "calculated", "desorption": {"log10_prefactor_per_second_at_250_C": 17.8, "log10_rate_constant_per_second": {"r²SCAN+rVV10": [4.5, 7.1, 8.8], "rev-vdW-DF2": [7.0, 9.1, 10.5], "optB88-vdW": [4.4, 7.0, 8.7], "HSE06-D3(BJ)": [4.5, 7.0, 8.7], "ωB97M-V": [3.9, 6.5, 8.3], "spread": [3.1, 2.6, 2.2]}}}, "fastest_reaction_by_r²SCAN+rVV10_at_250_C": {"equation": "butanal → C₄H₇O* + H*, as an enolate", "doubts": ["Some of these results are doubtful; see the notes after them."], "sort": "loss of a proton from the carbon next to its C=O", "lengths_at_its_top_Å": {"C–H, parting": 1.37, "H–O, forming": 1.28, "O–Hf, forming": 2.19}, "bader_charge_of_the_gas's_atoms_at_its_end_e": -0.1, "reaction_energy_eV": {"r²SCAN+rVV10": -0.99, "rev-vdW-DF2": -0.76, "optB88-vdW": -0.91, "HSE06-D3(BJ)": -1.02, "ωB97M-V": -0.86, "spread": "0.26 eV (26%)"}, "vibrations": "calculated", "log10_prefactor_per_second_at_250_C": 12.6, "notes_on_the_results": {"doubts": ["By r²SCAN+rVV10 at 250 °C its product mostly falls back, so its rate rests on the assumed further step, and would be higher if that is quicker.", "Its reaction energy is that of a lower form of the product, to which no way was calculated."]}}, "other_reactions": [{"equation": "butanal → butanal*, bound by its C and its O", "r²SCAN+rVV10": {"reaction_energy_eV": -0.92}, "notes_on_the_results": {"doubts": ["At 250 °C its product mostly falls back."]}}, {"equation": "O–H* + butanal → O–(butanal·H)*", "r²SCAN+rVV10": {"reaction_energy_eV": -0.75}, "notes_on_the_results": {"doubts": ["At 250 °C its product mostly falls back.", "A neighbouring proton served, and at the path's end its group hasn't got the reacting group's own in return."]}}]}}, "inhibitor_layers": {"Co(0001)": {"form": "a layer of C₄H₇O from butanal, held by C–Co and O–Co bonds (butanal → C₄H₇O* + ½ H₂)", "molecules_in_the_cell": 9, "molecules_per_nm2": 6.1, "height_Å": 6.1, "bonds_to_the_face": {"C–Co": {"for_each_molecule": 1.8, "mean_Å": 2.03}, "O–Co": {"for_each_molecule": 1.7, "mean_Å": 2.11}}, "share_of_the_face_hidden_from_above": 1.0, "widest_opening_from_above_Å": 0.0, "widest_opening_with_one_missing_Å": 2.5, "energy_of_adding_the_first_eV": {"r²SCAN+rVV10": -1.0, "rev-vdW-DF2": -0.88, "optB88-vdW": -0.9, "spread": "0.12 eV (12%)"}, "loss_by_heat": {"equation": "C₄H₇O* → C₃H₇* + CO*", "doubts": ["Some of these results are doubtful; see the notes after them."], "reaction_energy_eV": {"r²SCAN+rVV10": 0.63, "rev-vdW-DF2": 0.26, "optB88-vdW": 0.33, "spread": "0.37 eV (59%)"}, "vibrations": "calculated and estimated", "log10_rate_of_crossing_its_top_per_molecule_per_second": {"r²SCAN+rVV10": [0.0, 2.5, 4.3], "rev-vdW-DF2": [4.1, 5.9, 7.1], "optB88-vdW": [5.4, 6.6]}, "notes_on_the_results": {"doubts": ["By r²SCAN+rVV10 at 250 °C its product mostly falls back, so its rate of crossing is an upper limit on its decomposing by this path.", "In C₄H₇O* → C₃H₇* + CO* nothing was followed to the gas. Its products lie where the path ended, which may be far above their lowest places. So the molecule may decompose nearly as fast as it crosses that top."]}}, "loss_by_H₂O": {"equation": "C₄H₇O* + H₂O → butanal + OH*", "doubts": ["Some of these results are doubtful; see the notes after them."], "reaction_energy_with_the_by_product_in_the_gas_eV": {"rev-vdW-DF2": 0.88, "optB88-vdW": 1.04}, "the_same_with_the_product_settled_to_a_lower_form_which_the_rates_do_not_use_eV": {"rev-vdW-DF2": 0.4, "optB88-vdW": 0.57}, "vibrations": "calculated", "log10_rate_per_molecule_per_second": {"r²SCAN+rVV10": [-12.5, -9.9, -8.0], "rev-vdW-DF2": [-13.3, -10.5, -8.6], "optB88-vdW": [-13.5, -10.6, -8.7], "spread": [1.0, 0.7, 0.7]}, "notes_on_the_results": {"doubts": ["A stretch of its way has no located saddle, and a higher one may lie there.", "This is of H₂O's binding. No bound state of the whole molecule was found.", "The layer is crowded, in that its weakest molecule gains 0.4 eV less than a lone one in r²SCAN+rVV10. Any one molecule's loss can relieve that, so a fast loss may only thin the layer."]}}}, "HfO₂": {"no_layer": "No layer was built, since by r²SCAN+rVV10 the whole molecule leaves within a second even at 100 °C, and no reaction that was found would leave a lasting product within an hour at 1 kPa and up to 400 °C."}}, "precursor_on_a_full_layer": {"Co(0001)": {"note": "These take the layer as given, though r²SCAN+rVV10 doesn't show it to stay at 150 or 250 or 350 °C.", "cell": "1.47 nm², with 220 atoms in the slab and its layer, 2×2 k-points and a cutoff of 540 eV", "whole_molecule": {"held_by": "no bond or hydrogen bond, going by distances", "shortest_distances_Å": {"its H to an inhibitor's H": 2.14}, "height_of_its_Hf_above_the_undisturbed_layer's_highest_heavy_atom_Å": 4.2, "bader_charge_of_the_bound_molecule_e": 0.01, "binding_energy_eV": {"r²SCAN+rVV10": -0.58, "rev-vdW-DF2": -0.51, "optB88-vdW": -0.78, "spread": "0.27 eV (47%)"}, "vibrations": "estimated", "desorption": {"log10_rate_constant_per_second": {"r²SCAN+rVV10": ["at once", "at once", "at once"], "rev-vdW-DF2": ["at once", "at once", "at once"], "optB88-vdW": [11.2, 12.7, "at once"]}}}}}, "precursor_on_a_layer_with_one_molecule_missing": {"Co(0001)": {"note": "These take the layer as given, though r²SCAN+rVV10 doesn't show it to stay at 150 or 250 or 350 °C.", "cell": "1.47 nm², with 208 atoms in the slab and its layer, 2×2 k-points and a cutoff of 540 eV", "whole_molecule": {"held_by": "no bond or hydrogen bond, going by distances", "shortest_distances_Å": {"its H to an inhibitor's C": 2.75}, "height_of_its_Hf_above_the_undisturbed_layer's_highest_heavy_atom_Å": 3.6, "bader_charge_of_the_bound_molecule_e": 0.01, "binding_energy_eV": {"r²SCAN+rVV10": -0.55, "rev-vdW-DF2": -0.56, "optB88-vdW": -0.85, "spread": "0.30 eV (55%)"}, "vibrations": "estimated", "desorption": {"log10_rate_constant_per_second": {"r²SCAN+rVV10": ["at once", "at once", "at once"], "rev-vdW-DF2": ["at once", "at once", "at once"], "optB88-vdW": [10.3, 12.0, 13.1]}}}, "fastest_reaction_by_r²SCAN+rVV10_at_250_C": {"equation": "Hf(NMe₂)₄ → C₈H₂₃HfN₄* + H*, by C–H scission", "doubts": ["Some of these results are doubtful; see the notes after them."], "sort": "scission of one of its C–H bonds", "lengths_at_its_top_Å": {"C–H, parting": 1.86}, "reaction_energy_eV": {"r²SCAN+rVV10": 0.64, "rev-vdW-DF2": 0.48, "optB88-vdW": 0.09, "spread": "0.55 eV (86%)"}, "vibrations": "estimated", "log10_prefactor_per_second_at_250_C": 9.9, "notes_on_the_results": {"doubts": ["By r²SCAN+rVV10 at 250 °C its H could return within a second, so its rate holds only if that H is carried off.", "Its saddle wasn't followed down to the reactants and the products.", "Its product has a HfC₈H₂₃N₄ with no bond to the face or the layer. Whether that would stay wasn't calculated.", "The search met a form of the layer that lies 0.16 eV below the one that it was given, and its energies count from that.", "The search moved inhibitors by up to 1.9 Å across the face, and the energies include that. No barrier to those moves was calculated, so the layer may block more than this shows."]}}, "notes_on_the_results": {"doubts": ["The search met a form of the layer that lies 0.16 eV below the one that it was given, and its energies count from that."]}}}, "comparison": {"about": "These are calculated steps on ideal slabs, and no forecast of whether or where a film grows, even where the methods agree. A rule that we built on such steps called 22 of 50 published cases of selective deposition rightly (44%), where always saying “no selectivity” gets 25. What follows comes from the same states as the rates above. The precursor's uptake is how often an empty site gains it for at least a second. Where the bound molecule stays that long, every collision is assumed to count, less any that a calculated saddle before that state turns back. Otherwise it's the collisions times the chance of its likeliest reaction that leaves its central atom there. It has a range where a product can fall back or carry that atom off, or where the whole molecule, if it ignored its neighbours, would fill most sites but leaves within a second, as the further step that uses that state up takes a second or no time. Where r²SCAN+rVV10 has a by-product leave within that second, its calculated exit is the further step, and gives no range. By our own criterion the inhibitor stays where a lone molecule takes the layer's form within 100 s at 100 Pa, and then can't return to the gas within a second. A form that loses an H to a metal, or an acidic one to a bare metallic nitride's N or a metal's adsorbed O (whose hop to the metal is assumed), stays instead unless it's over 0.2 eV uphill in free energy, with that H adsorbed or gone as H₂ at 0.1 Pa, and always where we lack the H's energy. The layer is then taken to be complete, unless heat removes one of its molecules, or takes one over the top of a scission on a metal (other than a β hydrogen's), within a second, which may only thin it, and the precursor then has no rate. Nor has it where a form that wouldn't last crosses such a top, or loses one of two fragments other than H, sooner than it returns to the gas. Otherwise, where no form stays the surface is taken to be clean, though a few molecules may still break there, and where only another form does, whose layer wasn't calculated, the precursor has no rate. A layer is full by our own cut-off on what a further molecule gains, and a missing molecule's site is as it was before the inhibitor came. Further bonds, cross-links and reactions of a molecule's leftover ligands are left out, and only a few sorts of loss were searched. A form that has given off a by-product is assumed not to return, though on a hydroxylated oxide it might, by taking a neighbouring OH's proton.", "the_inhibitor's_fate": {"Co(0001)": {"r²SCAN+rVV10": ["thins or decomposes", "thins or decomposes", "thins or decomposes"], "rev-vdW-DF2": ["thins or decomposes", "thins or decomposes", "thins or decomposes"], "optB88-vdW": ["thins or decomposes", "thins or decomposes", "thins or decomposes"]}, "HfO₂": {"r²SCAN+rVV10": ["doesn't stay", "doesn't stay", "doesn't stay"], "rev-vdW-DF2": ["doesn't stay", "doesn't stay", "doesn't stay"], "optB88-vdW": ["doesn't stay", "doesn't stay", "doesn't stay"], "HSE06-D3(BJ)": ["doesn't stay", "doesn't stay", "doesn't stay"], "ωB97M-V": ["doesn't stay", "doesn't stay", "doesn't stay"]}}, "at_250_C": {"the inhibitor": "By r²SCAN+rVV10, on Co(0001) the inhibitor thins or decomposes, and on HfO₂ it doesn't stay. On Co(0001) the layer's form lasts only if the H that it loses is carried off. On Co(0001) heat breaks up a better-held molecule of the layer in very roughly 10^-3 s (C₄H₇O* → C₃H₇* + CO*, +0.6 eV), though its fragments may rejoin. What that leaves can differ from the calculated gap. On HfO₂ the inhibitor might stay by a reaction that was only partly calculated."}}}